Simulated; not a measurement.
{"formula": "Ga2Te3", "space_group": "Cc", "property": "spin–orbit splittings at the band edges", "method": {"name": "r²SCAN with spin–orbit coupling", "program": "dft", "known_error": "In our tests on 11 semiconductors with no atom heavier than tellurium, r²SCAN's split-off energies were typically 5% under the measured ones (in Carrier and Wei, arXiv:cond-mat/0403409), while its gaps are usually too narrow, and its spin splittings have had only one test against measurement (Sakano et al., arXiv:1205.3005)."}, "notes": ["The bands, and so the gap, were made self-consistent with spin–orbit coupling, with no atom moved.", "Coordinates of k are in the reciprocal axes of the conventional cell.", "The remaining notes are on the crystal's structure and ground state.", "Without spin–orbit coupling, a narrow gap in r²SCAN+rVV10 of a compound of Sb, Te, Hg or Tl can be too wide as well as too narrow.", "With spin–orbit coupling a gap in r²SCAN+rVV10 is usually too narrow, so it needn't be nearer the real one than the gap without."], "caution": "Some of these results are doubtful; see the notes after them.", "structure": {"cell": {"a": 7.231, "b": 12.634, "c": 7.21, "beta": 108.83}, "sites": [["Ga", "4a", 0, 0.0866, 0], ["Ga", "4a", 0.0283, 0.2497, 0.5032], ["Te", "4a", 0.1275, 0.4176, 0.3581], ["Te", "4a", 0.1384, 0.2637, 0.8915], ["Te", "4a", 0.1697, 0.0772, 0.3873]], "relaxed_in": "r²SCAN+rVV10", "starting_structure": "a calculated one from the Materials Project"}, "values": {"r²SCAN_gap_without_the_coupling_eV": 0.96, "r²SCAN_gap_with_the_coupling_eV": 0.8, "valence_top_at": "Γ", "conduction_bottom_at": "near k = (0.35, 1, −0.36)", "valence_spin_splitting_meV": 0, "valence_spin_splitting_coefficient_α_eV_Å": 0.12, "conduction_spin_splitting_meV": 24}, "measured": ["Measured on Ga2Te3 (F-43m): band gap 1.1 eV (298 K).", "Measured on Ga2Te3 (sphalerite type, F-43m): band gap 1.1 eV."], "ground_state": {"method": "r²SCAN+rVV10", "program": "dft", "energy_above_hull_meV_per_atom": 0, "magnetic_order": "none"}, "notes_on_the_results": {"notes": ["Without the coupling, the valence edge at Γ has three levels within 483 meV. With it, the second pair of levels there lies 233 meV lower than the first, and the third 843 meV lower. The closest fit to one threefold level has a split-off energy of 633 meV. That doesn't count as a value, since levels so far apart may be unrelated, and fit by chance.", "Without the coupling, the conduction edge isn't a threefold level that lies clear of the other bands, so it gets no split-off energy.", "Spins at the valence edge: the band's two branches lie within 1 meV of each other. Near Γ they part by 2αk, with a linear coefficient α of 0.12 eV Å roughly across [0 0 1] and next to nothing along it. The spins turn the opposite way to k as k goes round the point, in Dresselhaus's pattern. Their component along any one axis makes up at most 69% of their squared length, with each direction of k weighted by its splitting squared. By the same measure, Rashba's pattern makes up 10%. But the spin–orbit field that splits the branches keeps less to one axis than the spins do, since they follow it more fully along some axes than along others. The field's share, which is the largest α² over the sum of α² along α's three principal axes, is 65%, and counts as the overall share.", "Spins at the conduction edge: the band's two branches lie 24 meV apart, with their spins along [0 1 0]. The edge is a valley away from the k-points at which time reversal makes them meet, so it has no linear coefficient. Of such points the band comes nearest to the edge at the zone-boundary point k = (0.5, 0.5, −0.5), 80 meV higher, near which its branches part by 2αk, with α of 0.40 eV Å roughly along [3 −1 3], 0.30 roughly along [2 2 1], and 0.14 at right angles to both."]}, "run_times": {"this_property": ["r²SCAN single point, 2 runs (10 atoms): 14 s (36 k-points) and 27 s (5×5×5 k-mesh) on 4 vCPUs (AMD EPYC).", "r²SCAN single point with band energies (10 atoms, 36 k-points, bands at 79 k-points): 18 s on 16 vCPUs (AMD EPYC).", "r²SCAN single point with band energies, 2 runs (10 atoms, 36 k-points): 24 s (bands at 30 k-points) and 26 s (bands at 46 k-points) on 4 vCPUs (AMD EPYC).", "r²SCAN+SOC single point with band energies (10 atoms, 36 k-points, with a search for the band edges over many further k-points): 61 s on 16 vCPUs (AMD EPYC).", "Together these used 27 vCPU-minutes."]}}